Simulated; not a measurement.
{"formula": "SiO2", "space_group": "P4_32_12", "property": "core-level shift in X-ray photoemission", "of": {"line": "O 1s", "reference": "IrO₂, in space group 136"}, "method": {"name": "r²SCAN without spin–orbit coupling, with a core electron taken out of one atom in a supercell of 72 atoms, and the valence electrons relaxed (ΔSCF). Our own script subtracts the reference crystal's result", "program": "VASP 6.6.1, with our DFT code and pydefect 0.10.1 for a charged supercell's images", "known_error": "In our tests on 16 lines of oxides with a gap, 11 shifts were 0.4 to 1.5 eV above the measured ones, by 1.1 on average, and the others, which were Ti's and those of the narrow-gap Bi₂O₂Se, were up to 0.8 below them."}, "notes": ["The hole leaves the supercell charged. The screening part includes a correction of +0.92 eV for its periodic images, with the electrons' permittivity of 2.3 that our DFT code gives in r²SCAN.", "Counted from the valence band's top, as the known error's measurements of such crystals are too, a shift tells as much of that top as of the atom's charge. Counted from the Fermi level, as most spectra are, the line would lie higher by up to that top's real distance from the conduction band. The top is r²SCAN's, whose error differs between kinds of state, so a small shift between two crystals with unlike tops may be the functional's.", "The sites of O are numbered as the structure lists them, and a value without a site is the mean over its atoms.", "A positive shift is a higher binding energy than the reference's. The initial-state part is from the level's depth in the ground state, and the screening part is positive where the hole is screened less well than in the reference. Satellites, vibrations and surfaces are left out.", "The level's depth is from the crystal's own cell, and the screening part from two runs of the supercell with the same settings, with the hole and without. There the hole's atom is a species of its own, and the others may have softer PAW files.", "The reference was calculated at its measured structure.", "The remaining notes are on the crystal's structure and ground state.", "A real form can lie above another if it is made at high pressure or temperature. DFT can also misrank two forms, as r²SCAN puts rutile above anatase, and hcp Co above bcc.", "The gap in r²SCAN is typically 20 to 30% too narrow, by our tests."], "caution": "The crystal's structure or ground state is in some doubt; see the notes after the results.", "values": {"binding_energy_from_the_valence_band_top_eV": 529.56, "binding_energy_shift_eV": -0.44, "initial_state_part_eV": -3.93, "screening_part_eV": 3.49, "binding_energy_from_the_valence_band_top_by_site_eV": {"O1": 529.57, "O2": 529.53, "O3": 529.59}, "binding_energy_shift_by_site_eV": {"O1": -0.43, "O2": -0.47, "O3": -0.41}, "initial_state_part_by_site_eV": {"O1": -3.94, "O2": -3.97, "O3": -3.87}, "screening_part_by_site_eV": {"O1": 3.51, "O2": 3.5, "O3": 3.46}, "counted_from": "the valence band's top", "reference_counted_from": "the Fermi level"}, "structure": {"cell": {"a": 7.528, "c": 8.642}, "sites": [["Si", "4a", 0.085, 0.085, 0], ["Si", "8b", 0.1194, 0.675, 0.9991], ["O", "8b", 0.0577, 0.3752, 0.4042], ["O", "8b", 0.1191, 0.8835, 0.4522], ["O", "8b", 0.136, 0.2058, 0.147]], "relaxed_in": "r²SCAN", "starting_structure": "a measured one from the Crystallography Open Database"}, "ground_state": {"method": "r²SCAN", "program": "our DFT code", "energy_above_hull_meV_per_atom": 11, "magnetic_order": "none"}, "notes_on_the_results": {"notes": ["The remaining notes are on the crystal's structure and ground state.", "The crystal lies 11 meV per atom above another structure of this formula, a measured one (COD 9005017) in space group P3_221."]}, "run_times": {"this_property": ["Our DFT code, r²SCAN DFPT permittivity and Born charges with their ground state (36 atoms, 3×3×3 k-mesh, 3×3×3 k-mesh for the density and further k-points of its own for the field's response): 17 s on 16 vCPUs (AMD EPYC).", "pydefect, image-charge correction: 2 s on 4 vCPUs (Intel Xeon).", "Its runs, timed or not, include those on its reference."]}}